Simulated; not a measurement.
{"formula": "HfPdGa", "space_group": "P-62m", "property": "orbital make-up of the electronic states", "method": {"name": "r²SCAN, with Löwdin's projections of the states", "program": "our DFT code", "known_error": "In our tests on 61 crystals, our DFT code and VASP agreed within 0.05 eV on a centre and 1 point on a share nine times in ten, but another choice of orbitals often changes a share by 10 to 60% of itself, and typically moves a centre by 0.1 eV, or by 0.3 for an early metal's d and 0.7 for a metal's p."}, "notes": ["Our DFT code projects the states on free atoms' orbitals, made orthogonal by Löwdin's method, and our own script averages over energy, so counts and shares are approximate.", "A shell's centre is the mean energy of the middle 80% of its filled states, over all its element's atoms, and its marks are the means around their 10% and 90% points. Its count includes its share of the bonds, so a formally empty shell has one too.", "Energies are from the Fermi level, and states are counted down to −12 eV, or −17 for Hf 5d, Ga 4s and Ga 4p. A shell may have gaps between its marks, so its centre is a mean and needn't be a level. Weight in a distant band can pull a mark far out, and the centre too.", "Densities of states are of both spins, and are converged to about 5%, except beside narrow peaks and in dips. Those at the Fermi level are averaged over about 0.1 eV, so beside a steep edge they take in its tail.", "The rest of the states lies in shells that aren't named, such as most elements' outer s, or in no orbital, as between the atoms. Most metals' empty p shells aren't projected on, so their neighbours' counts and shares take in part of that weight.", "These states are calculated without spin–orbit coupling, which would split Hf 5d.", "The remaining notes are on the crystal's structure and ground state.", "A measured crystal that otherwise matches it is reported with a distortion to a lower symmetry, which the calculated one lacks."], "caution": "The crystal's structure or ground state is in some doubt; see the notes after the results.", "values": {"filled_shells": {"Hf 5d": {"electrons_per_atom": 2.9, "centre_eV": -2.83, "lower_mark_eV": -6.4, "upper_mark_eV": -0.5}, "Pd 4d": {"electrons_per_atom": 9.1, "centre_eV": -4.36, "lower_mark_eV": -5.5, "upper_mark_eV": -2.8}, "Ga 4s": {"electrons_per_atom": 1.1, "centre_eV": -7.16, "lower_mark_eV": -9.2, "upper_mark_eV": -2.5}, "Ga 4p": {"electrons_per_atom": 2.4, "centre_eV": -3.2, "lower_mark_eV": -6.6, "upper_mark_eV": -0.8}}, "states_at_the_fermi_level_per_eV_per_atom": 0.25, "mean_states_per_eV_per_atom_in_ranges_from_the_fermi_level": {"−1.5 to 0 eV": 0.49, "−0.3 to 0 eV": 0.25, "0 to 0.3 eV": 0.36, "0 to 1.5 eV": 0.58}, "shares_at_the_fermi_level_percent": {"Hf 5d": 56, "Pd 4d": 16, "Ga 4p": 15, "Ga 4s": 3, "the rest": 10}, "states_at_the_fermi_level_per_eV_per_atom_of_its_element": {"Hf 5d": 0.42, "Pd 4d": 0.12, "Ga 4s": 0.02, "Ga 4p": 0.12}}, "structure": {"cell": {"a": 7.158, "c": 3.462}, "sites": [["Hf", "3f", 0.3958, 0, 0], ["Pd", "1a", 0, 0, 0], ["Pd", "2d", "1/3", "2/3", 0.5], ["Ga", "3g", 0.732, 0, 0.5]], "relaxed_in": "r²SCAN", "starting_structure": "a calculated one from the Alexandria database"}, "ground_state": {"method": "r²SCAN", "program": "our DFT code", "energy_above_hull_meV_per_atom": 13, "magnetic_order": "none"}, "notes_on_the_results": {"notes": ["Within 1.5 eV of the Fermi level the density of states, per eV and atom and averaged over about 0.1 eV, is highest (0.98) at +1.10 eV. Within 1.5 eV of the Fermi level it is lowest (0.24) at −0.10 eV.", "The remaining notes are on the crystal's structure and ground state.", "The crystal lies 13 meV per atom above another structure of this formula, one built by analogy with a form of HfPdGe, in space group P2_1/m.", "Another structure of this formula, a measured one (COD 8102958) in space group P-62c, lies 8 meV per atom below the crystal."]}, "run_times": {"this_property": ["Our DFT code, r²SCAN single point with density of states (9 atoms, 360 k-points, 2,299-point k-mesh for the density of states): 58 s on 16 vCPUs (Intel Xeon)."]}}